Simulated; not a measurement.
{"formula": "Ag4AsSe5", "space_group": "I4", "property": "relaxed structure and formation energy", "method": {"name": "r²SCAN", "program": "dft", "known_error": "On compounds other than oxides and halides in our tests, it missed measured formation enthalpies by 0.06 eV per atom and volumes by 1.6% on average. Its competing phases and elements may have used any of our builds. Put on one zero, their energies agreed within 0.13 meV per atom in nine of ten, but about one magnetic run in fifty ended in another state."}, "notes": ["A learned potential took the relaxation's first steps, and DFT finished it. No distortion of lower symmetry was looked for, except any that an order of spins or orbitals brings, so the crystal may be unstable against one.", "The hull is built from a list of measured and predicted phases of these elements, in the same method. Most of those were relaxed by a learned potential and then loosely by DFT, which in a few left the potential's cell as it was.", "In our tests the cohesive energies of 22 transition metals missed by 0.4 eV per atom on average, and a compound carries its elements' errors in proportion.", "The states at the Fermi level are averaged over about 0.1 eV.", "A label such as Se1 counts that element's sites, in the structure's order.", "The formation energy is relative to fcc Ag, black As (not its usual form) and trigonal Se.", "Our list of phases has no other structure of this formula, so none was compared."], "structure": {"cell": {"a": 8.755, "c": 5.462}, "sites": [["Ag", "8c", 0.1034, 0.2954, 0], ["As", "2a", 0, 0, 0.489], ["Se", "2a", 0, 0, 0.0396], ["Se", "8c", 0.0858, 0.2935, 0.5016]], "relaxed_in": "r²SCAN", "before_relaxation": {"source": "a calculated one from the Alexandria database", "space_group": "I4", "cell": {"a": 8.827, "c": 5.501}, "sites": [["Ag", "8c", 0.1039, 0.2948, 0], ["As", "2a", 0, 0, 0.4933], ["Se", "2a", 0, 0, 0.0384], ["Se", "8c", 0.0847, 0.2937, 0.5018]]}}, "values": {"formation_energy_eV_per_atom": -0.083, "energy_above_hull_meV_per_atom": 51, "cohesive_energy_eV_per_atom": 2.78, "band_gap_eV": 0.0, "states_at_fermi_level_per_eV_per_atom": 0.53, "unenhanced_sommerfeld_coefficient_mJ_per_K2_per_mol_of_atoms": 1.25, "density_g_per_cm3": 7.15, "volume_Å3_per_atom": 20.94, "magnetic_order": "none", "dimensions_of_bonding": 3, "is_polar": true, "nearest_neighbours_Å": {"As–Se": 2.45, "Ag–Se": 2.7}, "neighbours": {"Ag": "6 Se at 2.70 to 2.91 Å [AgSe₆ octahedron, angles 84 to 93°]", "As": "5 Se (1 at 2.45 and 4 at 2.68 Å) [AsSe₅ square pyramid]", "Se1": "1 As at 2.45 Å and 4 Ag at 2.75 Å", "Se2": "1 As at 2.68 Å and 5 Ag at 2.70 to 2.91 Å"}, "shortest_distances_of_other_pairs_Å": {"Ag–Ag": 3.83}, "lowest_mixture_of_other_formulas": [{"formula": "Ag3AsSe3", "space_group": "Pnma", "share_of_atoms": 0.7, "formation_energy_eV_per_atom": -0.153}, {"formula": "AgSe2", "space_group": "Pnnm", "share_of_atoms": 0.3, "formation_energy_eV_per_atom": -0.088, "structure_is_by_analogy": true}], "energy_above_that_mixture_meV_per_atom": 51}, "notes_on_the_results": {"notes": ["Through its 6 Se, Ag shares edges with 9 Ag and 2 As, and corners with 5 Ag (Ag–Se–Ag 171 to 176°) and 2 As. Through its 5 Se, As shares edges with 8 Ag, and corners with 8 Ag.", "No lower state came from starting with parallel or opposed spins."]}, "run_times": {"relaxation_and_ground_state": ["The learned potential PET-MAD, first guess at the structure, which DFT may not use (10 atoms): 13 s on 4 vCPUs (Intel Xeon).", "r²SCAN single point, 7 runs (10 atoms): from 11 s (160 k-points, light settings) to 34 s (500 k-points) on 4 vCPUs (AMD EPYC), summing to 2.2 min.", "r²SCAN single point, 6 runs (spin-polarised, light settings): from 11 s (10 atoms, 160 k-points) to 34 s (20 atoms, 96 k-points) on 16 vCPUs (AMD EPYC), summing to 1.9 min.", "r²SCAN relaxation (10 atoms, 180 k-points, 6 steps): 16 s on 16 vCPUs (AMD EPYC).", "r²SCAN single point with band energies (10 atoms, 256 k-points, bands at 191 k-points): 18 s on 16 vCPUs (AMD EPYC).", "Together these used 49 vCPU-minutes."]}}